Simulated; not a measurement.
{"formula": "PdBe5", "space_group": "F-43m", "property": "surface energy and work function", "of": {"face": "(1 1 0)", "terminations": ["2 Be, with PdBe3 at 1.06 Å beneath it as cut", "PdBe3, with 2 Be at 1.06 Å beneath it as cut"]}, "method": {"name": "r²SCAN on a slab", "program": "dft", "known_error": "In our r²SCAN tests, work functions were 0.2 eV too low on average and up to 0.7 (37 faces of 16 crystals), and five elements' mean surface energies within 21% of measurement; compounds' are untested."}, "notes": ["The surface stress is rough: in our test on one face of a metal, it went from 0.8 to 1.9 N/m with the mesh and the thickness.", "The cut breaks 51.5 Be–Be (2.11 to 2.48 Å) and 35.7 Pd–Be (2.48 to 2.59 Å) bonds per nm², for the two new faces together.", "The slab's two sides differ, so its energy and stress are their means, and any pair of numbers is in the order of the terminations.", "The slab is bare and stoichiometric. A learned potential (PET-OMat) chose its cut and starting positions, from which r²SCAN relaxed it, with its middle held. A reconstruction may have been missed, and no other thickness was tried."], "structure": {"cell": {"a": 5.975}, "sites": [["Pd", "4a", 0, 0, 0], ["Be", "4c", 0.25, 0.25, 0.25], ["Be", "16e", 0.6248, 0.6248, 0.6248]], "relaxed_in": "r²SCAN", "starting_structure": "a calculated one from the Materials Project", "slab": {"atoms": 30, "thickness_A": 10.6, "surface_cell": {"a": 4.23, "b": 5.98, "gamma": 90.0}}}, "values": {"mean_surface_energy_J_per_m2": 2.44, "work_function_eV": [3.95, 4.64], "mean_tensile_surface_stress_averaged_over_directions_N_per_m": 1.0, "outer_atoms_move_out_from_slab_middle_A": [{"Be": -0.09}, {"Pd": -0.2, "Be": {"least": -0.34, "greatest": -0.09}}]}, "ground_state": {"method": "r²SCAN", "program": "dft", "energy_above_hull_meV_per_atom": 0, "magnetic_order": "none"}, "notes_on_the_results": {"notes": ["Another cut of this face gives 2.47 J/m²."]}, "run_times": {"this_property": ["The learned potential PET-OMat, first guess at the structure, which DFT may not use (6 atoms): 11 s on 4 vCPUs (Intel Xeon).", "The learned potential PET-OMat, screening and relaxations of candidate slabs, 3 runs (at most 112 atoms): from 39 s (1 face) to 1.8 min (7 faces) on 16 vCPUs, summing to 3.4 min.", "r²SCAN relaxation in a fixed cell, 5 runs (cell with vacuum): from 14 s (30 atoms, 81 k-points, 5 steps) to 39 s (60 atoms, 49 k-points, 5 steps) on 16 vCPUs (AMD EPYC), summing to 2.0 min.", "r²SCAN single point, 6 runs: from 10 s (30 atoms, 169 k-points, cell with vacuum) to 45 s (60 atoms, 100 k-points, cell with vacuum) on 16 vCPUs (AMD EPYC), summing to 2.5 min.", "r²SCAN single point, 3 runs (6 atoms): from 34 s (3,211 k-points) to 79 s (4,030 k-points) on 4 vCPUs (AMD EPYC), summing to 2.5 min.", "Together these used 2.3 vCPU-hours.", "These runs were for 5 cuts of its faces together."]}}